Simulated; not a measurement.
{"formula": "CaMo2O2(PO4)2", "space_group": "C2/c", "property": "electric field gradients and quadrupole couplings", "method": {"name": "r²SCAN+U (U = 2.7 eV on Mo)", "program": "dft", "known_error": "In our tests on 74 crystals, none a known magnet or with a U, 83 quadrupole couplings lay typically 10% from the measured ones, but small ones can be far off, and in four salts with nearly degenerate d orbitals Fe's Mössbauer splittings were mostly 1.6 to 3 times too large."}, "notes": ["The gradients are for atoms at rest. Vzz is the tensor's principal value of largest size. A coupling is the size of eQVzz/h, for the isotope's tabulated quadrupole moment Q (Stone, IAEA, INDC(NDS)-0833, 2021). A site's number counts its element's sites in the structure's order.", "The gradients are those of the magnetic state, whose order, uneven filling of the orbitals or slight distortion can give a site a gradient or an asymmetry that the structure's symmetry forbids. Where it makes a site's atoms differ, the largest is given. An NQR line leaves out the hyperfine field of that order, which would split it.", "The remaining notes are on the crystal's structure and ground state.", "The gap in r²SCAN+U may be too narrow, but a U on Mo or W can also open a gap in a crystal that is really a metal.", "r²SCAN+U can choose the wrong magnetic order, or give one to a crystal that really has none.", "With a U, an order of the d orbitals can distort a crystal far more than it really does."], "caution": "Some of these results are doubtful; see the notes after them.", "structure": {"cell": {"a": 12.135, "b": 7.459, "c": 9.944, "beta": 126.9}, "sites": [["Ca", "4e", 0, 0.3727, 0.25], ["Mo", "4a", 0, 0, 0], ["Mo", "4c", 0.25, 0.25, 0], ["P", "8f", 0.2051, 0.3744, 0.6583], ["O", "8f", 0.0932, 0.128, 0.9176], ["O", "8f", 0.131, 0.2165, 0.537], ["O", "8f", 0.1376, 0.151, 0.23], ["O", "8f", 0.158, 0.3958, 0.7721], ["O", "8f", 0.1604, 0.4599, 0.0444]], "relaxed_in": "r²SCAN+U (U = 2.7 eV on Mo)", "starting_structure": "a calculated one from the Alexandria database"}, "values": {"sites": {"Ca": {"Vzz_1e21_V_per_m2": 1.27, "asymmetry": 0.7, "isotope": "43Ca", "quadrupole_coupling_size_MHz": 1.25, "highest_NQR_line_MHz": 0.254}, "Mo1": {"Vzz_1e21_V_per_m2": -15.6, "asymmetry": 0.26, "isotope": "95Mo", "quadrupole_coupling_size_MHz": 8.31, "highest_NQR_line_MHz": 2.46}, "Mo2": {"Vzz_1e21_V_per_m2": -34.3, "asymmetry": 0.19, "isotope": "95Mo", "quadrupole_coupling_size_MHz": 18.2, "highest_NQR_line_MHz": 5.43}, "P": {"Vzz_1e21_V_per_m2": -1.06, "asymmetry": 0.95}, "O1": {"Vzz_1e21_V_per_m2": -2.91, "asymmetry": 0.64, "Vzz_axis": "at 21° to its shortest bond (to Mo)", "isotope": "17O", "quadrupole_coupling_size_MHz": 1.8, "highest_NQR_line_MHz": 0.507}, "O2": {"Vzz_1e21_V_per_m2": 9.16, "asymmetry": 0.34, "Vzz_axis": "towards a neighbouring P", "isotope": "17O", "quadrupole_coupling_size_MHz": 5.67, "highest_NQR_line_MHz": 1.66}, "O3": {"Vzz_1e21_V_per_m2": 8.85, "asymmetry": 0.7, "Vzz_axis": "towards a neighbouring P", "isotope": "17O", "quadrupole_coupling_size_MHz": 5.48, "highest_NQR_line_MHz": 1.52}, "O4": {"Vzz_1e21_V_per_m2": 8.99, "asymmetry": 0.75, "Vzz_axis": "at 13° to its shortest bond (to P)", "isotope": "17O", "quadrupole_coupling_size_MHz": 5.57, "highest_NQR_line_MHz": 1.53}, "O5": {"Vzz_1e21_V_per_m2": 9.6, "asymmetry": 0.32, "Vzz_axis": "towards a neighbouring P", "isotope": "17O", "quadrupole_coupling_size_MHz": 5.94, "highest_NQR_line_MHz": 1.75}}}, "ground_state": {"method": "r²SCAN+U", "program": "dft", "energy_above_hull_meV_per_atom": 3, "magnetic_order": "antiferromagnetic", "kind_of_order_is_decided_in_this_method": false}, "notes_on_the_results": {"notes": ["By Löwdin's projections, O2's p orbital along the axis of Vzz holds 1.55 electrons, and the two across it 1.78 each on average; O4's p orbital along the axis of Vzz holds 1.55 electrons, and the two across it 1.77 each on average; O5's p orbital along the axis of Vzz holds 1.54 electrons, and the two across it 1.78 each on average. These counts move charge from anions to cations, so they compare only between sites with like neighbours, and to about 0.03 electron. In our tests such counts followed large changes of a gradient, but not always those of about 10%.", "Where the asymmetry is near 1, Vzz's sign and axis say little.", "The remaining notes are on the crystal's structure and ground state.", "The crystal's relaxation began in space group Fddd with 30 atoms in the primitive cell, and didn't keep that symmetry.", "The electrons with a U may settle in several states, and this is the lowest that a search found in this cell."]}, "run_times": {"this_property": ["r²SCAN+U single point with electric field gradients (60 atoms, 64 k-points, spin-polarised): 2.9 min on 16 vCPUs (AMD EPYC).", "r²SCAN+U single point (60 atoms, 64 k-points, spin-polarised): 4.2 min on 16 vCPUs (AMD EPYC).", "Together these used 1.9 vCPU-hours."]}}